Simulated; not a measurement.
{"what": "The passage of one N₂ molecule from the gas through monolayer h-BN with a divacancy.", "series": ["Gases through monolayer h-BN with a divacancy (the gas changes)", "N₂ through openings in monolayer h-BN (the opening changes)", "N₂ through sheets with a divacancy (the sheet changes)"], "method": "Plane-wave PAW DFT in VASP 6.6.1, with Gaussian smearing of 0.01 eV, and a correction of the energy for the cell's dipole. Structures, and every value that names no other method, are from r²SCAN+rVV10 on Γ alone, at its own lattice constant. Structures, paths and vibrations are on quicker settings (450 eV, coarser grids and softer datasets), and the values under energies are single points at 500 eV. At each minimum and top the next lower total moment was tried too. So was the next higher, if the free guest and the empty sheet have that much, if moments were opposed, or if the gap for turning a spin was under 1.2 eV. Where a low-lying state had two or more unpaired electrons on separate atoms, one start with those opposed was tried as well. The values of HSE06+D3(BJ), rev-vdW-DF2, RPBE+D3(0) are single points at those structures, from r²SCAN+rVV10's lowest spin state and any of another total within 0.4 eV, and not their own minima or saddles. D3 is added by the library dftd3, with no three-body term. The periodic cell is neutral, with one guest, and the sheet free-standing, with no substrate or field. Spin is collinear, with no spin–orbit coupling. Energies are static, with no zero-point or thermal terms, except where they say so.", "search": "The learned potential PET-MAD-S 1.6 proposed the structures. It relaxed the gas from 36 random places and turns within the sheet, each at a fixed height and within 2.1 Å of the defect's middle, and from ten above it. From 2 of the lowest of those in which the gas and the sheet stayed whole, it pulled the gas out to both sides, which gave 2 whole ways through. r²SCAN+rVV10 followed the lowest from end to end, by our own optimiser: each image was relaxed across the path, with a spring to its proposed place, and the saddles of any highest humps were then converged with no spring. A saddle's order was tested only in the gas's own vibrations. For its well, r²SCAN+rVV10 also relaxed the gas from just over that middle, in two turns. Minima were relaxed in r²SCAN+rVV10 with every atom free and the cell fixed. No way was tried on which the gas comes out in pieces or changes atoms with the sheet, and reactions weren't searched for, so a lower route or minimum may exist.", "lab_check": "This kind missed four of its five marks against measurements, in r²SCAN+rVV10, one of them only for want of two rates. The barriers out of bilayer silica's cage for Ar, Kr and Xe are 1% under, 11% over and 22% over those that we infer from release temperatures on Ru (Zhong et al., Adv. Funct. Mater. 29, 1806583), so their rise from Ar to Xe is 57% too steep. Ten wells on graphene are 19% deeper in all than values scaled from graphite's, and neon's twice as deep. Three wells' heights are within 4%. Of twelve measured limits on rates through perfect sheets, ten are met, and for two we have no rate. We found no measured barrier for a known vacancy, boundary or hole, so those are unchecked.", "known_errors": "The search can miss a lower path or minimum. Eight random cases were searched again, harder and from another seed: seven gave the same within 2 meV, and one a top 16% higher. In cells 1.8 times as large, three cases on graphene and h-BN had tops and wells within 7%. The other functionals are at the main one's lattice constant, so part of their spread is strain. In graphene and h-BN, RPBE gains about 0.8 eV for each Å by which the sheet's bonds lengthen in all, which can be most of a low barrier, and rev-vdW-DF2 a third of that. On the chalcogenides that turns the relaxations' noise into up to 0.01 eV, or all of helium's well. ", "definitions": "Energies count from the free, relaxed gas and the empty sheet, unless they say otherwise. The path runs from above the sheet to below it. A height is that of the gas's centre of mass over the sheet's middle plane, as that lies about the opening. A well is a minimum in which the gas is whole, and none of its atoms lies within 1.2 times their covalent radii's sum of one of the sheet's. A minimum that fails that test counts as bonded, but for a noble gas's. The energy that is simply called the well's is that of the lowest before the path's first hump, or where the faces are alike, of any deeper one after its last, whose mirror image would come first. One within the opening is any between the first and last humps, and can lie outside the sheet. The contacts are the shortest, and the tightest for the atoms' covalent radii, and needn't be whole shells. An element's widening is the mean move, away from the gas and within the sheet's plane, of its atom that is nearest to the gas and any up to 0.3 Å further. A tilt is the angle of the molecule's axis from the upward normal.", "empty_sheet": {"cell": "B35N35", "lattice_constant_A": 2.498, "faces_are_alike": true, "widest_straight_channel_radius_to_the_nuclei_A": 1.8, "buckling_A": 0.03, "cell_moment_muB": 0, "gap_between_the_cells_levels_at_Γ_eV": {"r²SCAN+rVV10": 2.36, "HSE06+D3(BJ)": 3.51}, "about": "It was relaxed from the lowest form that an earlier search, in our DFT code, had found from starts near the plain cut. One whose atoms have hopped to other sites could be lower.", "largest_move_as_the_opening_relaxed_A": 0.34}, "free_gas": {"bonds_A": ["N–N 1.098"], "moment_muB": 0}, "outcome": "There is no barrier to give, as no path gave a reliable top. On the quicker settings the roughly relaxed images of one rise to about +1.06 eV from the free gas, though they may have skipped a higher point, or lie over a lower way. The search met a minimum in which the gas has bonded to the sheet, 5.34 eV under the free gas in r²SCAN+rVV10, which includes any change in the sheet's own form. The barrier to that wasn't calculated.", "energies": {"well_over_the_free_gas_eV": {"r²SCAN+rVV10": -0.118, "HSE06+D3(BJ)": -0.114, "rev-vdW-DF2": -0.112, "RPBE+D3(0)": -0.102}, "bonded_minimum_over_the_free_gas_eV": {"r²SCAN+rVV10": -5.34, "HSE06+D3(BJ)": -5.64, "rev-vdW-DF2": -4.95, "RPBE+D3(0)": -4.26}}, "agreement": {"well_over_the_free_gas": "The 4 functionals span 0.016 eV (14% of r²SCAN+rVV10's value), and agree on the sign."}, "well": {"height_A": 3.09, "from_the_axis_A": 0.4, "tilt_degrees": 84, "own_bonds_A": ["N–N 1.099"], "closest_contacts_A": ["N to N 3.28", "N to B 3.48", "N to B 3.51", "N to B 3.58", "N to N 3.50", "N to B 3.71"], "bader_charge_e": -0.01, "largest_move_of_a_sheet_atom_A": 0.04, "cell_moment_muB": 0, "gap_between_the_cells_levels_at_Γ_eV": {"r²SCAN+rVV10": 2.36, "HSE06+D3(BJ)": 3.51}}, "bonded_minimum": {"height_A": -0.25, "from_the_axis_A": 0.03, "tilt_degrees": 71, "own_bonds_A": ["N–N 1.477"], "closest_contacts_A": ["N to B 1.45", "N to B 1.45", "N to N 1.48", "N to N 1.48"], "bader_charge_e": -1.5, "largest_move_of_a_sheet_atom_A": 0.32, "sheet_bonds_opened": ["B–B from 1.94 to 2.49 Å"], "cell_moment_muB": 0, "gap_between_the_cells_levels_at_Γ_eV": {"r²SCAN+rVV10": 3.9, "HSE06+D3(BJ)": 4.47}}, "structures": {"about": "Cartesian positions in Å, from r²SCAN+rVV10, of the guest and then of 24 of the sheet's atoms about its way.", "cell": [[14.99, 0.0, 0.0], [-7.495, 12.982, 0.0], [0.0, 0.0, 14.0]], "empty": ["B -1.98 2.48 0.00", "N -0.88 1.57 0.00", "N -1.92 3.93 0.01", "B 1.91 -3.95 0.01", "B 0.84 -1.61 0.00", "N 1.96 -2.52 0.01", "B 1.81 0.07 0.00", "N 3.16 -0.43 0.00", "B 0.48 2.24 -0.01", "N 1.76 1.56 -0.01", "N 0.55 3.78 -0.01", "B 3.23 -1.86 0.01", "B 3.02 2.39 -0.01", "N -4.36 -0.31 0.00", "B -3.05 -3.85 -0.01", "B -4.31 -1.74 -0.01", "N -3.00 -2.36 -0.01", "B -3.14 0.48 0.00", "N -1.80 -0.02 -0.01", "N -3.26 1.88 0.01", "B -0.56 -3.82 -0.01", "N 0.64 -4.62 0.00", "B -1.70 -1.53 -0.01", "N -0.47 -2.30 -0.01"], "well": ["N -0.91 -0.21 3.14", "N 0.13 0.13 3.02", "B -1.98 2.48 0.03", "N -0.88 1.57 0.00", "N -1.92 3.93 0.03", "B 1.91 -3.95 -0.01", "B 0.84 -1.61 -0.02", "N 1.96 -2.52 -0.02", "B 1.81 0.07 -0.02", "N 3.16 -0.43 -0.02", "B 0.48 2.24 -0.01", "N 1.76 1.56 -0.02", "N 0.55 3.78 -0.01", "B 3.23 -1.86 -0.01", "B 3.02 2.39 -0.02", "N -4.36 -0.31 0.02", "B -3.05 -3.85 -0.02", "B -4.31 -1.74 0.00", "N -3.00 -2.36 -0.01", "B -3.14 0.48 0.02", "N -1.80 -0.02 -0.01", "N -3.26 1.88 0.05", "B -0.56 -3.82 -0.02", "N 0.64 -4.62 -0.01", "B -1.70 -1.53 -0.01", "N -0.47 -2.30 -0.02"], "bonded_minimum": ["N 0.58 -0.34 -0.07", "N -0.63 0.36 -0.55", "B -1.87 2.49 -0.06", "N -0.63 1.76 -0.07", "N -1.87 3.94 0.02", "B 1.87 -3.95 0.01", "B 0.60 -1.78 -0.06", "N 1.86 -2.50 0.02", "B 1.85 0.37 -0.06", "N 3.10 -0.36 0.01", "B 0.62 2.49 -0.06", "N 1.87 1.80 -0.12", "N 0.61 3.94 0.02", "B 3.11 -1.80 0.03", "B 3.12 2.52 -0.07", "N -4.35 -0.36 0.02", "B -3.12 -3.95 0.02", "B -4.36 -1.80 0.04", "N -3.11 -2.50 0.03", "B -3.10 0.37 -0.06", "N -1.83 -0.34 -0.06", "N -3.12 1.80 -0.12", "B -0.63 -3.96 -0.06", "N 0.62 -4.68 -0.03", "B -1.85 -1.78 -0.06", "N -0.63 -2.52 -0.12"]}, "run_times": ["r²SCAN+rVV10 relaxations of the perfect sheet's unit in VASP, at eight lattice constants (2 atoms): 412 s on 8 vCPUs (AMD EPYC).", "r²SCAN+rVV10 relaxation in VASP, with any trials of other spin states, 6 runs (70 to 72 atoms): 471 to 3,626 s each on 16 vCPUs (AMD EPYC, Intel Xeon).", "r²SCAN+rVV10 relaxation in VASP, with any trials of other spin states (2 atoms): 235 s on 8 vCPUs (AMD EPYC).", "a search for resting places and paths, by the learned potential PET-MAD-S 1.6 (72 atoms): 2,150 s on 8 vCPUs (AMD EPYC).", "r²SCAN+rVV10 relaxation of one image across its path, in VASP, 95 runs (72 atoms): 194 to 19,793 s each on 16 vCPUs (AMD EPYC, Intel Xeon).", "r²SCAN+rVV10 search for a saddle in VASP, which didn't settle, 3 runs (72 atoms): 3,169 to 6,777 s each on 16 vCPUs (AMD EPYC, Intel Xeon).", "r²SCAN+rVV10 search for the lowest crossing of two spin states, in VASP, 3 runs (72 atoms): 8,769 to 18,151 s each on 16 vCPUs (AMD EPYC, Intel Xeon).", "single points in VASP, with any trials of other spin states, by r²SCAN+rVV10, rev-vdW-DF2, RPBE+D3(0), 3 runs (70 to 72 atoms): 411 to 3,489 s each on 16 vCPUs (AMD EPYC, Intel Xeon).", "single points in VASP, with any trials of other spin states, by r²SCAN+rVV10, HSE06+D3(BJ), 3 runs (70 to 72 atoms): 257 to 473 s each on 32 vCPUs (AMD EPYC, Intel Xeon).", "the guest's vibrations by finite differences, in r²SCAN+rVV10, in VASP (2 atoms): 489 s on 8 vCPUs (AMD EPYC).", "single points in VASP, with any trials of other spin states, by r²SCAN+rVV10, rev-vdW-DF2, RPBE+D3(0) (2 atoms): 128 s on 8 vCPUs (AMD EPYC).", "single points in VASP, with any trials of other spin states, by r²SCAN+rVV10, HSE06+D3(BJ) (2 atoms): 149 s on 8 vCPUs (AMD EPYC).", "single points in VASP, with any trials of other spin states, by r²SCAN+rVV10 (2 atoms): 56 s on 8 vCPUs (AMD EPYC)."]}